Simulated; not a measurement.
{"formula": "YP", "space_group": "Fm-3m", "property": "plasma frequency and Fermi velocity", "method": {"name": "r²SCAN", "program": "The DFT code and BoltzTraP2 26.3.1", "known_error": "In our tests on 28 metals, its plasma frequencies missed the measured ones by 13% in the median and were mostly too high, most of all in the magnets Fe and FeSn, at 1.7 and 2.6 times the measured."}, "notes": ["BoltzTraP2 interpolated the bands from 145 irreducible k-points. The sums over the Fermi surface are at 300 K, without spin–orbit coupling. The plasma frequency is Drude's, unscreened. All electrons are taken to have one mean free path λ, which isn't calculated. Correlations that make electrons heavier are left out."], "values": {"plasma_frequency_eV": 1.69, "rms_fermi_velocity_1e5_m_per_s": 5.79, "resistivity_times_mean_free_path_1e-16_ohm_m2": 103}, "structure": {"cell": {"a": 5.683}, "sites": [["Y", "4a", 0, 0, 0], ["P", "4b", 0.5, 0.5, 0.5]], "relaxed_in": "r²SCAN", "starting_structure": "a measured one from the Crystallography Open Database"}, "ground_state": {"method": "r²SCAN", "program": "dft", "energy_above_hull_meV_per_atom": 0, "magnetic_order": "none"}, "run_times": {"this_property": ["r²SCAN single point with band energies, 3 runs (2 atoms, 1,024 k-points): from 1 s (bands at 72 k-points) to 2 s (bands at 320 k-points) on 4 vCPUs (AMD EPYC), summing to 4 s.", "BoltzTraP2, band interpolation and Boltzmann transport, 2 runs (2 atoms, 4 bands): 8 s (145 irreducible k-points) and 10 s (72 irreducible k-points) on 4 vCPUs (AMD EPYC).", "Together these used 88 vCPU-seconds."]}}